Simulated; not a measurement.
{"material": "amorphous Zr₀.₆Ta₀.₄O₂.₂ on 4H-SiC", "family": "amorphous insulators on GaN and silicon carbide", "design": {"channel": "4H-SiC", "host": "Zr", "guest": "Ta", "share": 0.4, "nitrogen": 0}, "what": "one cell of amorphous Zr₀.₆Ta₀.₄O₂.₂", "formula": "Ta12Zr18O66", "method": "Quenched from the melt with the learned potential PET-MAD, which also gave the vibrations, and relaxed with its cell in r²SCAN (our DFT code). The gap with vibrations is from one snapshot, so its difference from the gap at rest is noisy. A gap is at Γ. It passes over one filled level for every 20 anions, and up to as many empty ones that are spread over fewer than ten atoms. The optical permittivity is from r²SCAN in VASP.", "check_against_measurements": {"summary": "Barriers for holes were compared with 18 photoemission values from three groups, mostly of simple oxides on GaN. A change of insulator within one group's values was 0.63 eV off, against 1.03 eV for predicting no change, but among the metal oxides alone it was hardly better than predicting no change. Barriers for electrons failed the same check (1.6 eV off, no better than no change), and oxynitrides, the interface's own dipole and the other properties are unchecked.", "properties": {"barrier for holes": {"bar": "missed, with an error in a change of 0.63 eV, where 0.5 was allowed and predicting no change gives 1.03", "least_change_taken_as_resolved": "0.65 eV"}}, "failed": {"barrier for electrons": "an error in a change of 1.63 eV, against a bar of 0.50 and 1.60 for predicting no change"}}, "known_limit": "Against 12 measured cases on GaN and SiC, ten of this method's conduction edges were within about 0.8 eV, as often high as low. MgO's was about 3 eV too low, and that of an oxide of Al and Ti 1.5 eV too high. So a change in the barrier for electrons between insulators was no better than predicting none.", "caveats": ["By our own rule, a cell is partly crystallised if its cations' strongest Bragg peak is over half a perfect crystal's. Glassy ones have 0.15 to 0.4 of it, and some lie between.", "The hybrid's gaps of these glasses can miss those of real films by about 2 eV either way. Silica's is 9.9 eV against a measured 8.9 (Afanas'ev and Stesmans, 2000), and MgO's barriers on GaN are 2.3 eV for holes and 0.1 for electrons, against a measured 1.2 and 2.8 (Supardan and colleagues, 2019)."], "quench_ps": 14.1, "partly_crystallised": false, "density_g_cm3": 6.256, "optical_permittivity_zz": 4.324, "gap_ev": {"r2scan": 4.211, "hse06": 5.306, "dielectric_dependent_pbe0": 5.899, "dielectric_dependent_pbe0_with_vibrations": 5.703}, "cations": {"Ta": {"anions_around": 5.75, "median_bond_angstrom": 1.963}, "Zr": {"anions_around": 6.778, "median_bond_angstrom": 2.162}}, "largest_force_left_ev_angstrom": 0.027, "structure_from_learned_potential": {"lattice_angstrom": [[11.009, 0.0, 0.0], [0.0, 11.009, 0.0], [0.0, 0.0, 11.009]], "sites_fractional": [["O", 0.5408, 0.4954, 0.1758], ["Ta", 0.4033, 0.5356, 0.2702], ["O", 0.7607, 0.3096, 0.2201], ["O", 0.2203, 0.1296, 0.7697], ["Zr", 0.4129, 0.187, 0.2709], ["O", 0.118, 0.1818, 0.525], ["O", 0.7226, 0.1966, 0.7514], ["Zr", 0.2721, 0.7866, 0.4634], ["O", 0.5373, 0.2603, 0.1402], ["O", 0.9799, 0.7455, 0.3037], ["O", 0.4211, 0.1933, 0.9186], ["O", 0.0308, 0.3408, 0.0948], ["O", 0.9266, 0.7302, 0.8316], ["O", 0.3436, 0.3747, 0.2987], ["Ta", 0.4211, 0.8377, 0.1764], ["Zr", 0.6272, 0.7188, 0.4435], ["O", 0.7705, 0.4783, 0.8033], ["O", 0.8503, 0.7438, 0.5874], ["Zr", 0.3285, 0.3017, 0.813], ["O", 0.386, 0.0194, 0.1696], ["O", 0.9773, 0.4476, 0.88], ["O", 0.3305, 0.6794, 0.6013], ["Zr", 0.0791, 0.7907, 0.9228], ["Zr", 0.8598, 0.3175, 0.7929], ["Zr", 0.4621, 0.8235, 0.6669], ["O", 0.498, 0.5924, 0.3933], ["O", 0.3047, 0.9242, 0.5899], ["O", 0.2623, 0.4816, 0.895], ["O", 0.577, 0.4377, 0.9322], ["O", 0.5781, 0.817, 0.2339], ["O", 0.8135, 0.0363, 0.0692], ["O", 0.2444, 0.0259, 0.9913], ["Zr", 0.9749, 0.1196, 0.4293], ["Ta", 0.6369, 0.3824, 0.0789], ["O", 0.6216, 0.6699, 0.6197], ["Zr", 0.8534, 0.5899, 0.9229], ["O", 0.454, 0.6789, 0.7923], ["O", 0.9592, 0.3315, 0.6436], ["Zr", 0.1813, 0.0092, 0.1868], ["O", 0.8088, 0.9363, 0.8187], ["O", 0.4169, 0.4573, 0.738], ["O", 0.2686, 0.3059, 0.6333], ["O", 0.9236, 0.9765, 0.5331], ["O", 0.098, 0.7878, 0.51], ["Zr", 0.738, 0.9266, 0.21], ["O", 0.7725, 0.1909, 0.4854], ["O", 0.4777, 0.8195, 0.4744], ["O", 0.4544, 0.1802, 0.6592], ["Zr", 0.7443, 0.0801, 0.9052], ["Ta", 0.8527, 0.6242, 0.2237], ["Zr", 0.6128, 0.2405, 0.5991], ["O", 0.8369, 0.0798, 0.2846], ["O", 0.9913, 0.248, 0.2948], ["O", 0.4207, 0.9568, 0.7917], ["O", 0.2055, 0.4933, 0.1389], ["Ta", 0.42, 0.0203, 0.9434], ["Zr", 0.589, 0.5352, 0.761], ["O", 0.17, 0.2855, 0.921], ["Ta", 0.9383, 0.8251, 0.4643], ["O", 0.3556, 0.1092, 0.4194], ["Zr", 0.2942, 0.1099, 0.5863], ["Ta", 0.1097, 0.1034, 0.9009], ["O", 0.6259, 0.4075, 0.6311], ["O", 0.7848, 0.524, 0.0889], ["Zr", 0.1395, 0.3545, 0.2578], ["Ta", 0.1172, 0.3685, 0.5843], ["O", 0.2474, 0.6241, 0.3514], ["Ta", 0.7628, 0.7988, 0.7327], ["Ta", 0.6965, 0.1947, 0.3303], ["Zr", 0.9031, 0.1988, 0.1264], ["O", 0.0573, 0.9523, 0.8467], ["O", 0.0692, 0.9986, 0.3321], ["O", 0.7681, 0.2721, 0.9913], ["O", 0.426, 0.8504, 0.0116], ["Ta", 0.1162, 0.4476, 0.9868], ["O", 0.6987, 0.6879, 0.8488], ["O", 0.77, 0.847, 0.3774], ["Zr", 0.1368, 0.6695, 0.2094], ["O", 0.9447, 0.1739, 0.8801], ["O", 0.7494, 0.6006, 0.35], ["O", 0.0501, 0.0911, 0.0795], ["O", 0.2293, 0.1922, 0.2181], ["Ta", 0.2987, 0.5942, 0.7507], ["O", 0.0004, 0.5353, 0.2422], ["O", 0.2131, 0.7183, 0.8356], ["O", 0.3623, 0.6735, 0.162], ["O", 0.1166, 0.419, 0.4278], ["O", 0.6076, 0.0613, 0.2686], ["O", 0.1599, 0.5124, 0.6701], ["O", 0.6338, 0.8933, 0.6711], ["O", 0.5911, 0.0249, 0.9749], ["O", 0.2741, 0.8556, 0.2861], ["O", 0.8129, 0.7678, 0.1321], ["O", 0.5547, 0.255, 0.4086], ["O", 0.1308, 0.8278, 0.0994], ["O", 0.0384, 0.6186, 0.0176]]}, "structure_after_r2scan": {"lattice_angstrom": [[10.734, 0.212, -0.106], [0.212, 10.984, -0.053], [-0.106, -0.053, 10.967]], "sites_fractional": [["O", 0.5211, 0.4989, 0.1544], ["Ta", 0.3892, 0.5302, 0.2726], ["O", 0.7664, 0.3219, 0.2106], ["O", 0.2923, 0.1005, 0.8156], ["Zr", 0.408, 0.1764, 0.2958], ["O", 0.112, 0.1683, 0.5506], ["O", 0.7309, 0.1889, 0.7492], ["Zr", 0.2607, 0.7765, 0.4641], ["O", 0.5534, 0.2604, 0.1693], ["O", 0.9795, 0.7455, 0.2858], ["O", 0.5046, 0.1596, 0.9162], ["O", 0.0345, 0.3366, 0.088], ["O", 0.9293, 0.7479, 0.8217], ["O", 0.3413, 0.367, 0.3034], ["Ta", 0.4118, 0.8275, 0.1868], ["Zr", 0.6299, 0.7348, 0.4299], ["O", 0.7447, 0.487, 0.8518], ["O", 0.8481, 0.7548, 0.5581], ["Zr", 0.3857, 0.3006, 0.8322], ["O", 0.3728, 0.9973, 0.224], ["O", 0.9747, 0.4652, 0.8825], ["O", 0.3332, 0.6715, 0.5961], ["Zr", 0.0833, 0.8066, 0.912], ["Zr", 0.843, 0.3307, 0.8003], ["Zr", 0.4655, 0.8105, 0.6543], ["O", 0.5007, 0.5906, 0.3779], ["O", 0.3064, 0.9198, 0.6005], ["O", 0.2666, 0.4874, 0.8899], ["O", 0.5331, 0.3899, 0.9317], ["O", 0.5797, 0.8035, 0.2249], ["O", 0.8142, 0.0401, 0.0484], ["O", 0.2678, 0.0468, 0.0261], ["Zr", 0.9643, 0.1338, 0.4403], ["Ta", 0.629, 0.3886, 0.0779], ["O", 0.6006, 0.6513, 0.5947], ["Zr", 0.8472, 0.62, 0.9336], ["O", 0.4562, 0.6746, 0.7912], ["O", 0.9451, 0.3474, 0.6488], ["Zr", 0.1722, 0.003, 0.2015], ["O", 0.7781, 0.9573, 0.8052], ["O", 0.4266, 0.4538, 0.7207], ["O", 0.2427, 0.2918, 0.692], ["O", 0.8972, 0.9904, 0.5295], ["O", 0.0866, 0.7932, 0.5128], ["Zr", 0.7152, 0.9421, 0.18], ["O", 0.7783, 0.2085, 0.4689], ["O", 0.4579, 0.8149, 0.4475], ["O", 0.4629, 0.2013, 0.6739], ["Zr", 0.6978, 0.0908, 0.9107], ["Ta", 0.8499, 0.6209, 0.2191], ["Zr", 0.6248, 0.2418, 0.5963], ["O", 0.8228, 0.0891, 0.2638], ["O", 0.9893, 0.2408, 0.2913], ["O", 0.4744, 0.9311, 0.795], ["O", 0.2083, 0.487, 0.139], ["Ta", 0.4218, 0.0052, 0.937], ["Zr", 0.595, 0.5449, 0.7407], ["O", 0.2164, 0.2848, 0.9408], ["Ta", 0.9365, 0.8493, 0.4385], ["O", 0.3616, 0.1202, 0.4538], ["Zr", 0.2917, 0.1079, 0.6148], ["Ta", 0.1309, 0.1206, 0.9175], ["O", 0.6751, 0.3991, 0.6466], ["O", 0.7712, 0.5189, 0.0872], ["Zr", 0.1338, 0.3561, 0.2628], ["Ta", 0.1093, 0.3694, 0.6049], ["O", 0.2382, 0.6114, 0.3528], ["Ta", 0.7779, 0.818, 0.7117], ["Ta", 0.6877, 0.2073, 0.3117], ["Zr", 0.9011, 0.202, 0.1171], ["O", 0.0862, 0.9728, 0.843], ["O", 0.043, 0.9868, 0.3435], ["O", 0.7618, 0.2657, 0.9809], ["O", 0.4025, 0.8487, 0.0214], ["Ta", 0.1227, 0.4449, 0.9843], ["O", 0.7029, 0.7057, 0.8136], ["O", 0.77, 0.8525, 0.3448], ["Zr", 0.1366, 0.6764, 0.1942], ["O", 0.9809, 0.2097, 0.8725], ["O", 0.746, 0.6033, 0.3455], ["O", 0.0522, 0.0893, 0.0752], ["O", 0.2211, 0.1827, 0.2412], ["Ta", 0.2987, 0.5906, 0.7494], ["O", 0.9966, 0.5255, 0.24], ["O", 0.2183, 0.7272, 0.8263], ["O", 0.3436, 0.6691, 0.1598], ["O", 0.1178, 0.3935, 0.4408], ["O", 0.5955, 0.0619, 0.2784], ["O", 0.1533, 0.523, 0.6635], ["O", 0.6383, 0.8738, 0.61], ["O", 0.5905, 0.9814, 0.0267], ["O", 0.2425, 0.8345, 0.2847], ["O", 0.8195, 0.7438, 0.0887], ["O", 0.5521, 0.26, 0.4164], ["O", 0.1236, 0.8427, 0.0905], ["O", 0.0522, 0.6282, 0.0161]]}, "run_times": ["r²SCAN and HSE06 on the channel's crystal in our DFT code (8 atoms): 8 s on 16 vCPUs (Intel Xeon).", "melt, quench and vibrations of the glass with PET-MAD, 6 runs (96 atoms): 2,016 to 2,925 s each on 4 vCPUs (AMD EPYC).", "r²SCAN relaxation of the glass in our DFT code, 6 runs (96 atoms): 234 to 653 s each on 16 vCPUs (AMD EPYC, Intel Xeon).", "levels of the glass in our DFT code, once with HSE06 and twice with dielectric-dependent PBE0, 6 runs (96 atoms): 194 to 673 s each on 16 vCPUs (AMD EPYC, Intel Xeon).", "melt and quench of the insulator on the channel with PET-MAD, 10 runs (276 atoms): 805 to 3,908 s each on 16 vCPUs (AMD EPYC, Intel Xeon).", "r²SCAN relaxation of the stack in our DFT code, 10 runs (372 atoms): 192 to 626 s each on 16 vCPUs (AMD EPYC, Intel Xeon)."]}